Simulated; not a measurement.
{"formula": "SrB6", "space_group": "Pm-3m", "property": "the band gap as a Kohn–Sham gap plus an explicit derivative discontinuity", "method": {"name": "the GLLB-SC potential, starting from the crystal as relaxed in r²SCAN", "program": "GPAW 26.7.0", "run_in": "GLLB-SC", "in_general": "Kuisma and colleagues' potential (2010) models exact exchange, and jumps when an electron is added. It runs self-consistently on the ground state's structure, in any antiferromagnetic order, without spin–orbit coupling. Against measured gaps (Tran and Blaha's list, 2017), at measured cells, ours err by 0.35 eV without bias for 29 common s–p semiconductors. They average 0.8 eV too high for 19 wide-gap insulators, and 0.9 too low for four copper(I) compounds. GPAW gives the levels and the discontinuity, and our own scripts find the band edges. Any check in JDFTx uses pseudopotentials from an atomic solver of our own, since it can't read GPAW's files."}, "values": {"band_gap_in_GLLB-SC_in_eV": 0.37, "excess_of_the_least_direct_gap_over_the_band_gap_in_GLLB-SC_in_eV": 0}, "structure": {"cell": {"a": 4.189}, "sites": [["Sr", "1a", 0, 0, 0], ["B", "6f", 0.2035, 0.5, 0.5]], "relaxed_in": "r²SCAN", "starting_structure": "a measured one from the Crystallography Open Database"}, "notes_on_the_results": {"notes": ["Band gap in GLLB-SC, by GPAW, on the structure that r²SCAN gave: 0.37 eV, direct, at X.", "The Kohn–Sham levels lie 0.26 eV apart, and the derivative discontinuity raises the empty ones by 0.12 eV.", "Band gap in r²SCAN itself, by our DFT code in the ground state: none, or under 0.05 eV, as the valence and conduction bands touch or nearly do. Both edges are at X. The bands cross or nearly do, for instance at X."]}, "run_times": {"this_calculation": ["GPAW, GLLB-SC ground state and band-edge search (7 atoms, 256 k-points): 24 s on 16 vCPUs (AMD EPYC)."]}}